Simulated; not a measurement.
{"formula": "Y4Ni2Ag5", "space_group": "P2/m", "property": "relaxed structure and formation energy", "method": {"name": "r²SCAN", "program": "dft", "known_error": "On alloys and other crystals with few anions or none in our tests, it missed measured formation enthalpies by 0.05 eV per atom and volumes by 1.5% on average. Its competing phases and elements may have used any of our builds. Put on one zero, their energies agreed within 0.13 meV per atom in nine of ten, but about one magnetic run in fifty ended in another state."}, "notes": ["A learned potential took the relaxation's first steps, and DFT finished it. No distortion of lower symmetry was looked for, except any that an order of spins or orbitals brings, so the crystal may be unstable against one.", "The hull is built from a list of measured and predicted phases of these elements, in the same method. Most of those were relaxed by a learned potential and then loosely by DFT, which in a few left the potential's cell as it was.", "In our tests the cohesive energies of 22 transition metals missed by 0.4 eV per atom on average, and a compound carries its elements' errors in proportion.", "The states at the Fermi level are averaged over about 0.1 eV.", "A label such as Y1 counts that element's sites, in the structure's order.", "The formation energy is relative to hcp Y (ferromagnetic in r²SCAN, unlike the real metal; the moments lower that metal by about 40 meV per Y atom), ferromagnetic fcc Ni and fcc Ag.", "Our list of phases has no other structure of this formula, so none was compared."], "values": {"formation_energy_eV_per_atom": -0.29, "energy_above_hull_meV_per_atom": 47, "cohesive_energy_eV_per_atom": 3.94, "band_gap_eV": 0.0, "states_at_fermi_level_per_eV_per_atom": 0.69, "unenhanced_sommerfeld_coefficient_mJ_per_K2_per_mol_of_atoms": 1.62, "density_g_per_cm3": 7.24, "volume_Å3_per_atom": 21.09, "magnetic_order": "none", "dimensions_of_bonding": 3, "is_polar": false, "nearest_neighbours_Å": {"Ni–Ni": 2.46, "Ni–Ag": 2.73, "Y–Ni": 2.74, "Ag–Ag": 2.83}, "neighbours": {"Y1": "4 Ni (2 at 2.84 and 2 at 2.87 Å), 6 Ag (2 at 3.13, 2 at 3.15 and 2 at 3.17 Å) and 5 Y at 3.63 to 3.75 Å", "Y2": "2 Ni at 2.74 Å (84° apart), 8 Ag at 3.09 to 3.17 Å and 4 Y (2 at 3.65, 1 at 3.74 and 1 at 3.75 Å)", "Ni": "1 Ni at 2.46 Å, 2 Ag at 2.73 and 2.77 Å and 6 Y (2 at 2.74, 2 at 2.84 and 2 at 2.87 Å)", "Ag1": "6 Ag (2 at 2.83, 2 at 2.84 and 2 at 3.65 Å) and 4 Y at 3.09 Å", "Ag2": "1 Ni at 2.77 Å, 3 Ag (1 at 2.84, 1 at 3.03 and 1 at 3.28 Å) and 6 Y (2 at 3.13 and 4 at 3.17 Å)", "Ag3": "1 Ni at 2.73 Å, 3 Ag (1 at 2.83, 1 at 3.03 and 1 at 3.33 Å) and 6 Y (2 at 3.14, 2 at 3.15 and 2 at 3.16 Å)"}, "lowest_mixture_of_other_formulas": [{"formula": "YAg2", "space_group": "I4/mmm", "share_of_atoms": 0.545, "formation_energy_eV_per_atom": -0.315, "structure_is_from": "the Materials Project"}, {"formula": "Y2Ni2Ag", "space_group": "Cmmm", "share_of_atoms": 0.455, "formation_energy_eV_per_atom": -0.364, "structure_is_from": "Alexandria"}], "energy_above_that_mixture_meV_per_atom": 47}, "structure": {"cell": {"a": 7.228, "b": 3.652, "c": 8.838, "beta": 95.95}, "sites": [["Y", "2m", 0.2696, 0, 0.5651], ["Y", "2m", 0.3142, 0, 0.1466], ["Ni", "2n", 0.4333, 0.5, 0.3661], ["Ag", "1b", 0, 0.5, 0], ["Ag", "2n", 0.0484, 0.5, 0.3227], ["Ag", "2n", 0.332, 0.5, 0.8561]], "relaxed_in": "r²SCAN", "before_relaxation": {"source": "a calculated one from the Alexandria database", "space_group": "P2/m", "cell": {"a": 7.28, "b": 3.669, "c": 8.983, "beta": 96.12}, "sites": [["Y", "2m", 0.2715, 0, 0.5655], ["Y", "2m", 0.3134, 0, 0.1477], ["Ni", "2n", 0.4326, 0.5, 0.3672], ["Ag", "1b", 0, 0.5, 0], ["Ag", "2n", 0.0469, 0.5, 0.3235], ["Ag", "2n", 0.3358, 0.5, 0.8576]]}}, "notes_on_the_results": {"notes": ["No lower state came from starting with parallel or opposed spins."]}, "run_times": {"relaxation_and_ground_state": ["The learned potential PET-OMat, first guess at the structure, which DFT may not use (11 atoms): 10 s on 4 vCPUs (AMD EPYC).", "r²SCAN single point, 3 runs (11 atoms): from 15 s (144 k-points, light settings) to 19 s (48 k-points, spin-polarised) on 4 vCPUs, summing to 52 s.", "r²SCAN single point, 9 runs: from 11 s (11 atoms, 140 k-points, spin-polarised, light settings) to 27 s (22 atoms, 72 k-points, spin-polarised, light settings) on 16 vCPUs (AMD EPYC), summing to 2.4 min.", "r²SCAN relaxation, 2 runs (11 atoms): 14 s (150 k-points, 8 steps) and 21 s (360 k-points, 6 steps) on 16 vCPUs (AMD EPYC).", "r²SCAN single point with band energies (11 atoms, 210 k-points, bands at 265 k-points): 17 s on 16 vCPUs (AMD EPYC).", "Together these used 57 vCPU-minutes."]}}